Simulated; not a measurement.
{"formula": "BeAlSiO4(OH)", "space_group": "P2_1/c", "property": "lattice thermal conductivity", "of": {"temperature_K": 600}, "method": {"name": "the phonons' Boltzmann equation with three-phonon, four-phonon and isotope scattering, and wave-like tunnelling between branches, on forces from r²SCAN", "program": "The DFT code, phono3py 4.13 and FourPhonon 1.3, with our own scripts for the force constants", "known_error": "In our tests near 300 K, some in PBEsol, crystals that were too anharmonic for this method or had imaginary modes came out at 0.3 to 4 times the measured value."}, "notes": ["An element's sites are numbered in the order in which the structure lists them.", "Wavevectors q are in the reciprocal axes of the conventional cell.", "The remaining notes are on the crystal's structure and ground state.", "The gap in r²SCAN is typically 20 to 30% too narrow, by our tests."], "caution": "Some of these results are doubtful; see the notes after them.", "structure": {"cell": {"a": 4.632, "b": 14.328, "c": 4.778, "beta": 100.26}, "sites": [["Be", "4e", 0.043, 0.1989, 0.3262], ["Al", "4e", 0.4574, 0.555, 0.2486], ["H", "4e", 0.512, 0.2043, 0.4783], ["Si", "4e", 0.0362, 0.6004, 0.6771], ["O", "4e", 0.0261, 0.7002, 0.8434], ["O", "4e", 0.1517, 0.6229, 0.3789], ["O", "4e", 0.2631, 0.5324, 0.8815], ["O", "4e", 0.2891, 0.0532, 0.8991], ["O", "4e", 0.3789, 0.168, 0.3418]], "relaxed_in": "r²SCAN", "starting_structure": "a measured one from the Crystallography Open Database"}, "values": {"conductivity_W_per_m_K": null}, "ground_state": {"method": "r²SCAN", "program": "dft", "energy_above_hull_meV_per_atom": 0, "magnetic_order": "none"}, "notes_on_the_results": {"notes": ["The conductivity isn't settled, since the calculation gives its phonons a mean width of 22.4% of their frequencies, counting none as over 100%, which is too wide for the method, whose limit is 8%. That width may be the method's error, since the crystal has stiff bonds, with phonons up to 3731 cm⁻¹, and where such bonds swing, as in a molecular ion, this method can overstate four-phonon scattering. Without four-phonon scattering, whose calculated rates are unsure once they are so high, the mean width would be 1.5%. The fitted force constants give no imaginary phonon.", "The solution itself came to 8.04 W/(m K), as a mean over directions. That and the figures below may be far off, and count as no values. In our tests, crystals that were too anharmonic mostly came out at 0.4 to 0.9 times their measured conductivities, but CuI at 4 times. The force constants were fitted to the forces in 70 randomly displaced supercells, with Born charges found by perturbation theory with r²SCAN.", "By direction, the solution came to 8.34 W/(m K) along a, 6.83 along b and 8.90 along c.", "The heat capacity is 3.89 MJ/(m³ K). In displacements as large as classical thermal motion's, the cubic forces are 18% of the harmonic ones. The strongest bonds set that figure, which says little of a loosely held atom. Over all the modes, most of which carry little heat, the phonons' widths are on average 22.4% of their frequencies, and would be 1.5% without four-phonon scattering. Four-phonon collisions make 24% of the scattering of those that carry the heat.", "Half of the heat is carried by phonons below 102 cm⁻¹, and nine tenths below 208, in a spectrum that reaches 3731 and whose widest gap runs from 1120 to 3722. Half is carried by free paths of over 37 nm, in modes that hold 0.43% of the heat capacity. Half is carried by phonons that are faster than 5.5 km/s, and half by those that live longer than 5.9 ps. These medians follow whichever modes still carry the heat, so more scattering can raise them.", "By frequency, in steps of 50 cm⁻¹ from zero, the shares of the heat are 8, 35, 34, 12, 5 and 2%, with 3% above 300. By branch, counted from the lowest at each wavevector, the first 6 carry 20, 26, 19, 8, 12 and 3%, and the other 102 together 12%.", "These are the 8 modes with the largest shares of the heat on this mesh of 147 wavevectors, each with its number of equivalent wavevectors, its frequency, speed and lifetime, and their joint share: branch 2 at q = (0, 1/3, 0), ×2, 47 cm⁻¹, 5.9 km/s, 39 ps, 5.5%; branch 3 at q = (0, 0, 1/7), ×2, 102 cm⁻¹, 9.5 km/s, 8.4 ps, 4.1%; branch 2 at q = (0, 1/3, 1/7), ×4, 78 cm⁻¹, 5.9 km/s, 12 ps, 3.7%; branch 1 at q = (0, 0, 1/7), ×2, 60 cm⁻¹, 5.7 km/s, 21 ps, 3.6%; branch 5 at q = (0, 1/3, 1/7), ×4, 121 cm⁻¹, 8.1 km/s, 5.9 ps, 3.4%; branch 3 at q = (1/7, 0, 0), ×2, 102 cm⁻¹, 9.3 km/s, 6.7 ps, 3.2%; branch 3 at q = (0, 1/3, 0), ×2, 70 cm⁻¹, 7.3 km/s, 14 ps, 3.1%; branch 5 at q = (1/7, 1/3, 0), ×4, 122 cm⁻¹, 8.9 km/s, 4.2 ps, 2.9%. The modes nearest Γ also stand for the longer waves that the mesh misses, so their shares, and those of the lowest frequencies, depend on the mesh. The four-phonon rates are sampled at random, so the lifetime and share of a mode that is scattered mostly that way can be far off.", "It would be 41% higher without four-phonon scattering, the same with one isotope of each element, and the same by relaxation times, which treat every collision as resisting the flow. Tunnelling between modes gives 16% of it, or 1.3 W/(m K), which is left out of the shares of the heat above. Our own correction for the longest sound waves, which phono3py's mesh samples poorly, gives 18% of the conductivity. In grains of 100 nm, whose walls scatter every phonon, it is 5.91 W/(m K), or 74% as much. That includes 1.3 W/(m K) of tunnelling, which was calculated again with the walls' scattering added to the modes' widths. Of the heat in those grains, tunnelling aside, half is carried below 121 cm⁻¹ and nine tenths below 236, and the lowest three branches carry 57%. With tunnelling, the conductivity within such a grain is 6.55 W/(m K) along a, 4.61 along b and 6.54 along c. Tunnelling isn't calculated again for the mean values without four-phonon scattering and with one isotope of each element, but is held at 1.3 W/(m K).", "By the fitted force constants, the lowest optical mode at Γ is 92 cm⁻¹, moving the atoms mostly along a, with 55% of its kinetic energy on O (14% on O4 and 13% on O3), 22% on Al and 20% on Si; and the lowest mode of the waves that double the cell, at q = (0, 1/2, 0), is 57 cm⁻¹, moving the atoms mostly along a, with 55% of its kinetic energy on O (12% on O4 and 11% on O2), 19% on Al and 19% on Si. A mode can be low because its atoms are heavy, so these shares needn't show which atom is held most loosely.", "At 600 K its phonons are strongly damped. Heat then also shifts their frequencies, which is left out, and can change the value by a third or more. The widths and the four-phonon share may be too high, and the conductivity too low, since the crystal has stiff bonds, with phonons up to 3731 cm⁻¹, and where such bonds swing, as in a molecular ion, this method can overstate four-phonon scattering. Hydrogen's zero-point motion is large, and its effect on the force constants is left out. In our test, r²SCAN gave LiH 1.5 times its measured conductivity, and NaH 3 times a pressed pellet's.", "A separate calculation of its harmonic spectrum, by frozen waves, found no imaginary mode at its own wavevectors."]}, "run_times": {"this_property": ["Drawing of randomly displaced supercells: 4 s on 4 vCPUs (AMD EPYC).", "r²SCAN single point, 74 runs: from 5 s (144 atoms, 3 k-points) to 29 s (180 atoms, 2×2×2 k-mesh) on 16 vCPUs (AMD EPYC), summing to 15 min.", "r²SCAN DFPT permittivity and Born charges with their ground state (36 atoms, 30 k-points, further k-points of its own for the field's response): 20 s on 16 vCPUs (AMD EPYC).", "phono3py and FourPhonon, phonon Boltzmann transport with three-phonon scattering and randomly sampled four-phonon processes, after a fit of force constants to given forces (36 atoms, 147 three-phonon q-points): 12 min on 16 vCPUs (AMD EPYC).", "Together these used 7.4 vCPU-hours."]}}